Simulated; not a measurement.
{"formula": "Y3Ru3Al", "space_group": "Cmcm", "property": "orbital make-up of the electronic states", "method": {"name": "r²SCAN, with Löwdin's projections of the states", "program": "our DFT code", "known_error": "In our tests on 61 crystals, our DFT code and VASP agreed within 0.05 eV on a centre and 1 point on a share nine times in ten, but another choice of orbitals often changes a share by 10 to 60% of itself, and typically moves a centre by 0.1 eV, or by 0.3 for an early metal's d and 0.7 for a metal's p."}, "notes": ["Our DFT code projects the states on free atoms' orbitals, made orthogonal by Löwdin's method, and our own script averages over energy, so counts and shares are approximate.", "A shell's centre is the mean energy of the middle 80% of its filled states, over all its element's atoms, and its marks are the means around their 10% and 90% points. Its count includes its share of the bonds, so a formally empty shell has one too.", "Energies are from the Fermi level, and states are counted down to −12 eV, or −17 for Y 4d and Al 3p. A shell may have gaps between its marks, so its centre is a mean and needn't be a level. Weight in a distant band can pull a mark far out, and the centre too.", "Densities of states are of both spins, and are converged to about 5%, except beside narrow peaks and in dips. Those at the Fermi level are averaged over about 0.1 eV, so beside a steep edge they take in its tail.", "The rest of the states lies in shells that aren't named, such as most elements' outer s, or in no orbital, as between the atoms. Most metals' empty p shells aren't projected on, so their neighbours' counts and shares take in part of that weight.", "The d shell of Y is wide enough to take in part of the neighbours' states, so its weight in the filled states and at the Fermi level can be too high."], "structure": {"cell": {"a": 4.173, "b": 10.381, "c": 13.365}, "sites": [["Y", "4c", 0, 0.0096, 0.25], ["Y", "8f", 0, 0.2976, 0.1052], ["Ru", "4c", 0, 0.7132, 0.25], ["Ru", "8f", 0, 0.4148, 0.5939], ["Al", "4a", 0, 0, 0]], "relaxed_in": "r²SCAN", "starting_structure": "a calculated one from the Alexandria database"}, "values": {"filled_shells": {"Y 4d": {"electrons_per_atom": 1.9, "centre_eV": -2.11, "lower_mark_eV": -3.9, "upper_mark_eV": -0.5}, "Ru 4d": {"electrons_per_atom": 7.5, "centre_eV": -2.15, "lower_mark_eV": -3.6, "upper_mark_eV": -0.6}, "Al 3p": {"electrons_per_atom": 2.1, "centre_eV": -2.64, "lower_mark_eV": -4.2, "upper_mark_eV": -0.8}}, "states_at_the_fermi_level_per_eV_per_atom": 0.65, "mean_states_per_eV_per_atom_in_ranges_from_the_fermi_level": {"−1.5 to 0 eV": 0.95, "−0.3 to 0 eV": 0.64, "0 to 0.3 eV": 0.69, "0 to 1.5 eV": 0.79}, "shares_at_the_fermi_level_percent": {"Ru 4d": 57, "Y 4d": 28, "Al 3p": 4, "the rest": 11}, "states_at_the_fermi_level_per_eV_per_atom_of_its_element": {"Y 4d": 0.42, "Ru 4d": 0.86, "Al 3p": 0.18}}, "ground_state": {"method": "r²SCAN", "program": "our DFT code", "energy_above_hull_meV_per_atom": 3, "magnetic_order": "none"}, "notes_on_the_results": {"notes": ["Within 1.5 eV of the Fermi level the density of states, per eV and atom and averaged over about 0.1 eV, is highest (1.48) at the lower end of that range. Within 1.5 eV of the Fermi level it is lowest (0.61) at −0.10 eV."]}, "run_times": {"this_property": ["Our DFT code, r²SCAN single point with density of states (14 atoms, 243 k-points, 1,445-point k-mesh for the density of states): 25 s on 16 vCPUs (AMD EPYC)."]}}